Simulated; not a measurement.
{"formula": "VH2Cl6", "space_group": "C2", "property": "band gap", "method": {"name": "HSE06, without phonons or spin–orbit coupling", "program": "dft", "known_error": "In our tests on 44 magnetic insulators of 3d metals, HSE06 missed the measured gap, mostly an edge of absorption, by 0.7 eV on average, and was usually too wide."}, "notes": ["The least direct gap is taken within one spin.", "HSE06's band edges were sought on its k-mesh, at points where the ground state's bands lie at or near their edges, and where its own levels pointed to a narrower gap. So a place that symmetry doesn't fix is usually taken from those bands, and is only rough.", "HSE06 can hold up moments and open a false gap in a compound that is really a metal, as many with one d electron or a mixed valence are.", "Coordinates of k are in the reciprocal axes of the conventional cell.", "The remaining notes are on the crystal's structure and ground state.", "r²SCAN+U+rVV10 can choose the wrong magnetic order, or give one to a crystal that really has none.", "A U can give moments to a compound with one d electron that really has none, as it does the metal SrVO₃, and VO₂, whose ions really pair.", "With a U, an order of the d orbitals can distort a crystal far more than it really does."], "caution": "The crystal's structure or ground state is in some doubt; see the notes after the results.", "structure": {"cell": {"a": 11.885, "b": 15.174, "c": 5.229, "beta": 115.28}, "sites": [["V", "2a", 0, 0, 0], ["V", "2b", 0, 0.3474, 0.5], ["H", "4c", 0.1395, 0.6504, 0.7324], ["H", "4c", 0.1388, 0.6915, 0.2313], ["Cl", "4c", 0.1128, 0.0846, 0.3405], ["Cl", "4c", 0.1151, 0.9164, 0.8827], ["Cl", "4c", 0.1178, 0.2662, 0.8452], ["Cl", "4c", 0.1207, 0.4262, 0.386], ["Cl", "4c", 0.1353, 0.7481, 0.4162], ["Cl", "4c", 0.1376, 0.5942, 0.9201]], "relaxed_in": "r²SCAN+U+rVV10 (U = 1 eV on V)", "starting_structure": "a calculated one from the Alexandria database"}, "values": {"band_gap_eV": 2.1, "gap_type": "indirect", "valence_top_at": "zone-boundary point k = (0.5, 0.5, −0.5)", "conduction_bottom_at": "zone-boundary point k = (0, 1, 0)", "least_direct_gap_eV": 2.25, "least_direct_gap_at": "near k = (0.43, 0.98, −0.4)", "sizes_of_the_largest_moments_within_atomic_spheres_μB": {"V": 0.88}}, "ground_state": {"method": "r²SCAN+U+rVV10", "program": "dft", "energy_above_hull_meV_per_atom": 12, "band_gap_eV": 0.74, "magnetic_order": "ferromagnetic", "kind_of_order_is_decided_in_this_method": false}, "notes_on_the_results": {"notes": ["Both edges belong to the majority spin.", "The remaining notes are on the crystal's structure and ground state.", "The crystal's structure is within 0.1 Å of space group C2/c.", "The crystal's relaxation began in space group C2/c with 18 atoms in the primitive cell, and didn't keep that symmetry.", "The magnetic order is undecided, since the lowest states are too close to rank with confidence.", "The gap depends on the order: in r²SCAN+U+rVV10 and on the same k-points, another state, with opposed spins and no net moment, has a gap that is 0.18 eV wider."]}, "run_times": {"this_property": ["HSE06 single point with band energies (18 atoms, 24 k-points, bands at 5 k-points, spin-polarised): 46 s on 16 vCPUs (AMD EPYC)."]}}